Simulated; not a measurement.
{"formula": "ZnPSeS2", "space_group": "C2/m", "property": "relaxed structure and formation energy", "method": {"name": "r²SCAN+rVV10", "program": "dft", "known_error": "On layered crystals in our tests, it missed measured formation enthalpies by 0.08 eV per atom and volumes by 1.9% on average. Its competing phases and elements may have used any of our builds. Put on one zero, their energies agreed within 0.13 meV per atom in nine of ten, but about one magnetic run in fifty ended in another state."}, "notes": ["A learned potential took the relaxation's first steps, and DFT finished it. No distortion of lower symmetry was looked for, except any that an order of spins or orbitals brings, so the crystal may be unstable against one.", "The hull is built from a list of measured and predicted phases of these elements, in the same method. Most of those were relaxed by a learned potential and then loosely by DFT, which in a few left the potential's cell as it was.", "Our list of phases has no other structure of this formula, so none was compared.", "The gap in r²SCAN+rVV10 is typically 20 to 30% too narrow, by our tests."], "structure": {"cell": {"a": 6.109, "b": 10.396, "c": 6.917, "beta": 106.89}, "sites": [["Zn", "4g", 0, 0.1693, 0], ["P", "4i", 0.4376, 0, 0.8336], ["Se", "4i", 0.2464, 0, 0.2564], ["S", "8j", 0.2442, 0.3345, 0.2394]], "relaxed_in": "r²SCAN+rVV10", "before_relaxation": {"source": "a calculated one, made by putting other elements into a structure from the Materials Project or the Crystallography Open Database and relaxing it with the learned potential PET-OMat", "space_group": "C2/m", "cell": {"a": 6.18, "b": 10.536, "c": 7.627, "beta": 105.36}, "sites": [["Zn", "4g", 0, 0.1665, 0], ["P", "4i", 0.4412, 0, 0.8495], ["Se", "4i", 0.243, 0, 0.237], ["S", "8j", 0.2378, 0.3357, 0.2158]]}}, "values": {"formation_energy_eV_per_atom": -0.476, "energy_above_hull_meV_per_atom": 5, "cohesive_energy_eV_per_atom": 3.29, "band_gap_eV": 2.16, "gap_is_direct": false, "least_direct_gap_eV": 2.4, "density_g_per_cm3": 3.78, "volume_Å3_per_atom": 21.02, "magnetic_order": "none", "dimensions_of_bonding": 2, "is_polar": false, "nearest_neighbours_Å": {"P–S": 2.03, "P–Se": 2.19, "Zn–S": 2.55}, "neighbours": {"Zn": "4 S (2 at 2.55 and 2 at 2.59 Å) and 2 Se at 2.64 Å [ZnS₄Se₂ octahedron, angles 84 to 96°]", "P": "2 S at 2.03 Å, 1 Se at 2.19 Å and 1 P at 2.20 Å", "Se": "1 P at 2.19 Å and 2 Zn at 2.64 Å", "S": "1 P at 2.03 Å and 2 Zn at 2.55 and 2.59 Å"}, "shortest_distances_of_other_pairs_Å": {"Zn–Zn": 3.48}, "lowest_mixture_of_other_formulas": [{"formula": "Zn2P2S6", "space_group": "C2/m", "share_of_atoms": 0.667, "formation_energy_eV_per_atom": -0.531, "structure_is_from": "the Materials Project"}, {"formula": "Zn2P2Se6", "space_group": "R-3", "share_of_atoms": 0.333, "formation_energy_eV_per_atom": -0.381, "structure_is_by_analogy": true}], "energy_above_that_mixture_meV_per_atom": 5}, "notes_on_the_results": {"notes": ["Through its 2 Se and 4 S, Zn shares edges with 3 Zn, and corners with 6 P. Through its 1 Se and 2 S, P shares corners with 6 Zn.", "The strongest bonds, judged by their lengths, form layers, and the shortest contact between those is P–Se at 3.82 Å.", "The formation energy is relative to hcp Zn, black P (measured enthalpies usually start from red P or else from white P, which lies higher), trigonal Se and orthorhombic S₈.", "No moments survive from a start with parallel spins.", "The band gap is indirect, from a point near k = (0.64, 0, −0.6) to Γ. The least direct gap lies at a point near k = (0.31, 1, −0.31). Here k is in the reciprocal axes of the conventional cell."]}, "run_times": {"relaxation_and_ground_state": ["The learned potential PET-MAD, first guess at the structure, which DFT may not use (10 atoms): 13 s on 4 vCPUs (AMD EPYC).", "r²SCAN+rVV10 single point (10 atoms, 48 k-points, spin-polarised): 8 s on 4 vCPUs (AMD EPYC 9R45).", "r²SCAN+rVV10 relaxation, 2 runs (10 atoms): 12 s (180 k-points, 2 steps) and 22 s (48 k-points, 10 steps) on 4 vCPUs.", "r²SCAN+rVV10 single point with band energies, 3 runs (10 atoms, 48 k-points): from 9 s (bands at 22 k-points) to 17 s (bands at 27 k-points) on 4 vCPUs, summing to 36 s.", "r²SCAN+rVV10 single point with band energies (10 atoms, 48 k-points, bands at 33 k-points): 5 s on 16 vCPUs (Intel Xeon).", "Together these used 7.4 vCPU-minutes."]}}